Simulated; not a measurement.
{"formula": "AgZn2AlSe4", "space_group": "I-42m", "property": "dielectric response", "method": {"name": "r²SCAN perturbation theory, at 0 K", "program": "dft"}, "notes": ["The indices and the reflectance, at normal incidence, hold well below the gap and above the vibrations, and the polarisability is by Clausius and Mossotti's relation. A single permittivity is a mean over directions, and the single index and the reflectance follow from the mean electronic permittivity. The principal indices are listed lowest first, and the birefringence is their spread.", "Tensors have x along a and y in the plane of a and b, and a Born tensor is that of the atom at its site's listed position, with a row for each direction of the field.", "The listed frequencies are harmonic, at Γ and transverse, with each degenerate set given once. Stability away from Γ wasn't calculated.", "The static permittivity is for a cell that keeps its shape, so it leaves out any part from a piezoelectric strain.", "The remaining notes are on the crystal's structure and ground state.", "r²SCAN puts Cu's and Ag's filled d levels too high, so such a compound's gap is typically 0.6 to 1.1 eV too narrow, and can close."], "caution": "Some of these results are doubtful; see the notes after them.", "structure": {"cell": {"a": 5.813, "c": 11.202}, "sites": [["Ag", "2a", 0, 0, 0], ["Zn", "4d", 0, 0.5, 0.25], ["Al", "2b", 0, 0, 0.5], ["Se", "8i", 0.2328, 0.2328, 0.3714]], "relaxed_in": "r²SCAN", "starting_structure": "a calculated one, made by putting other elements into a structure from the Materials Project or the Crystallography Open Database and relaxing it with the learned potential PET-OMat"}, "values": {"static_permittivity": 9.19, "electronic_permittivity": 6.34, "ionic_permittivity": 2.85, "refractive_index": 2.52, "principal_refractive_indices": [2.504, 2.525, 2.525], "birefringence": 0.021, "reflectance_below_the_gap": 0.186, "electronic_polarisability_Å3_per_formula_unit": 28.9, "static_permittivity_tensor": [[9.29, 0, 0], [0, 9.29, 0], [0, 0, 8.98]], "electronic_permittivity_tensor": [[6.38, 0, 0], [0, 6.38, 0], [0, 0, 6.27]], "born_charges_e": [{"site": "Ag", "mean": 1.05, "tensor": [[1.1, 0, 0], [0, 1.1, 0], [0, 0, 0.94]]}, {"site": "Zn", "mean": 2.14, "tensor": [[2.22, 0.03, 0], [-0.03, 2.22, 0], [0, 0, 1.98]]}, {"site": "Al", "mean": 2.52, "tensor": [[2.37, 0, 0], [0, 2.37, 0], [0, 0, 2.84]]}, {"site": "Se", "mean": -1.96, "tensor": [[-1.98, 0.13, 0.37], [0.13, -1.98, 0.37], [0.34, 0.34, -1.94]]}], "infrared_active_frequencies_cm-1": [46, 66, 102, 146, 172, 192, 194, 204, 348, 361], "permittivity_that_each_adds": [0.01, 0.0, 0.19, 0.47, 0.19, 0.47, 0.04, 0.8, 0.44, 0.24], "other_optical_frequencies_cm-1": [77, 169, 173, 206, 207], "highest_polar_longitudinal_frequency_cm-1": 384}, "ground_state": {"method": "r²SCAN", "program": "dft", "energy_above_hull_meV_per_atom": 10, "magnetic_order": "none"}, "notes_on_the_results": {"notes": ["The k-mesh may be coarse for the vibrations. It wasn't refined further, since a small error in their forces would change the static permittivity by under 4%.", "Of the 2.85 that the ions add to the mean permittivity, 0.80 comes from the vibration at 204 cm⁻¹ (kinetic energy 60% Se and 39% Zn), 0.47 from that at 146 cm⁻¹ (42% Se, 34% Ag and 22% Zn) and 0.47 from that at 192 cm⁻¹ (70% Zn and 28% Se). The lowest vibration that adds 0.1 or more is at 102 cm⁻¹ (46% Se, 43% Zn and 11% Al), and adds 0.19. The polar vibrations' mean frequency, weighted by what each adds and taken over inverse squares, is 182 cm⁻¹. That leaves out those under 102 cm⁻¹, which together add only 0.01.", "The lowest optical vibration's kinetic energy is 45% Ag, 32% Se and 23% Zn, and the highest one's 83% Al and 16% Se."], "on_the_method": {"known_error": "In our tests against measurements, in r²SCAN, electronic permittivities over 5, in transition metals' compounds, were typically 16% too high (12 crystals), and static ones under 20 in those compounds were 13% off (10, mostly measured at room temperature)."}}, "run_times": {"this_property": ["r²SCAN DFPT Γ-point phonons, permittivity and Born charges with their ground state (8 atoms, 75 k-points, 7×7×7 k-mesh for the density and further k-points of its own for the field's response): 45 s on 16 vCPUs (AMD EPYC)."]}}